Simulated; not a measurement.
{"material": "amorphous Ba₀.₈Ta₀.₂O₁.₃ on GaN", "family": "amorphous insulators on GaN and silicon carbide", "design": {"channel": "GaN", "host": "Ba", "guest": "Ta", "share": 0.2, "nitrogen": 0}, "what": "one periodic stack of amorphous Ba₀.₈Ta₀.₂O₁.₃ and GaN(0001), with two interfaces", "formula": "Ba32Ga120Ta8H18N120O61", "method": "Quenched from the melt with the learned potential PET-MAD, and partly relaxed in r²SCAN with the channel's inner planes held. The barriers use this stack's line-up, HSE06 edges for the channel, and dielectric-dependent PBE0 edges for the vibrating glass. The channel is two mirrored halves, whose backs are capped with hydrogen and face each other across a gap.", "check_against_measurements": {"summary": "Barriers for holes were compared with 18 photoemission values from three groups, mostly of simple oxides on GaN. A change of insulator within one group's values was 0.63 eV off, against 1.03 eV for predicting no change, but among the metal oxides alone it was hardly better than predicting no change. Barriers for electrons failed the same check (1.6 eV off, no better than no change), and oxynitrides, the interface's own dipole and the other properties are unchecked.", "properties": {"barrier for holes": {"bar": "missed, with an error in a change of 0.63 eV, where 0.5 was allowed and predicting no change gives 1.03", "least_change_taken_as_resolved": "0.65 eV"}}, "failed": {"barrier for electrons": "an error in a change of 1.63 eV, against a bar of 0.50 and 1.60 for predicting no change"}}, "known_limit": "Against 12 measured cases on GaN and SiC, ten of this method's conduction edges were within about 0.8 eV, as often high as low. MgO's was about 3 eV too low, and that of an oxide of Al and Ti 1.5 eV too high. So a change in the barrier for electrons between insulators was no better than predicting none.", "caveats": ["By our own rule, a cell is partly crystallised if its cations' strongest Bragg peak is over half a perfect crystal's. Glassy ones have 0.15 to 0.4 of it, and some lie between.", "The hybrid's gaps of these glasses can miss those of real films by about 2 eV either way. Silica's is 9.9 eV against a measured 8.9 (Afanas'ev and Stesmans, 2000), and MgO's barriers on GaN are 2.3 eV for holes and 0.1 for electrons, against a measured 1.2 and 2.8 (Supardan and colleagues, 2019)."], "quench_ps": 13.8, "partly_crystallised": false, "strongest_bragg_peak_of_the_cations": 0.235, "barriers_ev": {"electrons": 1.11, "holes": 0.485}, "r2scan_gap_at_one_k_point_ev": 2.053, "largest_force_left_ev_angstrom": 0.183, "structure_from_learned_potential": {"lattice_angstrom": [[9.567, 5.524, 0.0], [-9.567, 5.524, 0.0], [0.0, 0.0, 50.754]], "sites_fractional": [["Ga", 0.0016, 0.4983, 0.554], ["Ga", 0.1575, 0.8251, 0.5531], ["Ga", 0.0021, 0.0031, 0.5524], ["Ga", 0.1703, 0.3349, 0.5555], ["Ga", 0.3368, 0.6745, 0.5548], ["Ga", 0.347, 0.1565, 0.5532], ["Ga", 0.5038, 0.4942, 0.5548], ["Ga", 0.6651, 0.8316, 0.5532], ["Ga", 0.494, 0.0125, 0.5513], ["Ga", 0.6658, 0.3329, 0.541], ["Ga", 0.8296, 0.6662, 0.5528], ["Ga", 0.8274, 0.167, 0.5538], ["N", 0.1654, 0.663, 0.5405], ["N", 0.3189, 0.9851, 0.5376], ["N", 0.1766, 0.1673, 0.5427], ["N", 0.3382, 0.5038, 0.5421], ["N", 0.5041, 0.844, 0.5413], ["N", 0.4962, 0.329, 0.5382], ["N", 0.6637, 0.6637, 0.5401], ["N", 0.8332, 0.0018, 0.5408], ["N", 0.6652, 0.1655, 0.5375], ["N", 0.835, 0.5019, 0.5398], ["N", 0.9953, 0.8327, 0.5401], ["N", 0.9999, 0.3313, 0.5412], ["Ga", 0.1676, 0.6668, 0.5022], ["Ga", 0.331, 0.998, 0.5005], ["Ga", 0.1683, 0.1673, 0.5029], ["Ga", 0.3337, 0.5008, 0.5032], ["Ga", 0.5002, 0.8341, 0.5024], ["Ga", 0.4956, 0.3332, 0.5], ["Ga", 0.6659, 0.666, 0.5019], ["Ga", 0.833, 0.9999, 0.5022], ["Ga", 0.6668, 0.163, 0.4996], ["Ga", 0.8378, 0.5042, 0.5006], ["Ga", 0.0004, 0.834, 0.5018], ["Ga", 0.0005, 0.3332, 0.5026], ["N", 0.0, 0.5, 0.489], ["N", 0.1667, 0.8333, 0.489], ["N", 0.0, 0.0, 0.489], ["N", 0.1667, 0.3333, 0.489], ["N", 0.3333, 0.6667, 0.489], ["N", 0.3333, 0.1667, 0.489], ["N", 0.5, 0.5, 0.489], ["N", 0.6667, 0.8333, 0.489], ["N", 0.5, 0.0, 0.489], ["N", 0.6667, 0.3333, 0.489], ["N", 0.8333, 0.6667, 0.489], ["N", 0.8333, 0.1667, 0.489], ["Ga", 0.0, 0.5, 0.4505], ["Ga", 0.1667, 0.8333, 0.4505], ["Ga", 0.0, 0.0, 0.4505], ["Ga", 0.1667, 0.3333, 0.4505], ["Ga", 0.3333, 0.6667, 0.4505], ["Ga", 0.3333, 0.1667, 0.4505], ["Ga", 0.5, 0.5, 0.4505], ["Ga", 0.6667, 0.8333, 0.4505], ["Ga", 0.5, 0.0, 0.4505], ["Ga", 0.6667, 0.3333, 0.4505], ["Ga", 0.8333, 0.6667, 0.4505], ["Ga", 0.8333, 0.1667, 0.4505], ["N", 0.1667, 0.6667, 0.4379], ["N", 0.3333, 1.0, 0.4379], ["N", 0.1667, 0.1667, 0.4379], ["N", 0.3333, 0.5, 0.4379], ["N", 0.5, 0.8333, 0.4379], ["N", 0.5, 0.3333, 0.4379], ["N", 0.6667, 0.6667, 0.4379], ["N", 0.8333, 1.0, 0.4379], ["N", 0.6667, 0.1667, 0.4379], ["N", 0.8333, 0.5, 0.4379], ["N", 0.0, 0.8333, 0.4379], ["N", 1.0, 0.3333, 0.4379], ["Ga", 0.1667, 0.6667, 0.3993], ["Ga", 0.3333, 1.0, 0.3993], ["Ga", 0.1667, 0.1667, 0.3993], ["Ga", 0.3333, 0.5, 0.3993], ["Ga", 0.5, 0.8333, 0.3993], ["Ga", 0.5, 0.3333, 0.3993], ["Ga", 0.6667, 0.6667, 0.3993], ["Ga", 0.8333, 1.0, 0.3993], ["Ga", 0.6667, 0.1667, 0.3993], ["Ga", 0.8333, 0.5, 0.3993], ["Ga", 0.0, 0.8333, 0.3993], ["Ga", 1.0, 0.3333, 0.3993], ["N", 0.0, 0.5, 0.3867], ["N", 0.1667, 0.8333, 0.3867], ["N", 0.0, 0.0, 0.3867], ["N", 0.1667, 0.3333, 0.3867], ["N", 0.3333, 0.6667, 0.3867], ["N", 0.3333, 0.1667, 0.3867], ["N", 0.5, 0.5, 0.3867], ["N", 0.6667, 0.8333, 0.3867], ["N", 0.5, 0.0, 0.3867], ["N", 0.6667, 0.3333, 0.3867], ["N", 0.8333, 0.6667, 0.3867], ["N", 0.8333, 0.1667, 0.3867], ["Ga", 0.0, 0.5, 0.3481], ["Ga", 0.1667, 0.8333, 0.3481], ["Ga", 0.0, 0.0, 0.3481], ["Ga", 0.1667, 0.3333, 0.3481], ["Ga", 0.3333, 0.6667, 0.3481], ["Ga", 0.3333, 0.1667, 0.3481], ["Ga", 0.5, 0.5, 0.3481], ["Ga", 0.6667, 0.8333, 0.3481], ["Ga", 0.5, 0.0, 0.3481], ["Ga", 0.6667, 0.3333, 0.3481], ["Ga", 0.8333, 0.6667, 0.3481], ["Ga", 0.8333, 0.1667, 0.3481], ["N", 0.1667, 0.6667, 0.3355], ["N", 0.3333, 1.0, 0.3355], ["N", 0.1667, 0.1667, 0.3355], ["N", 0.3333, 0.5, 0.3355], ["N", 0.5, 0.8333, 0.3355], ["N", 0.5, 0.3333, 0.3355], ["N", 0.6667, 0.6667, 0.3355], ["N", 0.8333, 1.0, 0.3355], ["N", 0.6667, 0.1667, 0.3355], ["N", 0.8333, 0.5, 0.3355], ["N", 0.0, 0.8333, 0.3355], ["N", 1.0, 0.3333, 0.3355], ["H", 0.3333, 1.0, 0.3154], ["H", 0.1667, 0.1667, 0.3154], ["H", 0.3333, 0.5, 0.3154], ["H", 0.5, 0.8333, 0.3154], ["H", 0.6667, 0.6667, 0.3154], ["H", 0.6667, 0.1667, 0.3154], ["H", 0.8333, 0.5, 0.3154], ["H", 0.0, 0.8333, 0.3154], ["H", 1.0, 0.3333, 0.3154], ["Ga", 0.9982, 0.5057, 0.998], ["Ga", 0.1611, 0.8314, 0.9977], ["Ga", 0.009, 0.0058, 0.9988], ["Ga", 0.1665, 0.3354, 0.0072], ["Ga", 0.3282, 0.6611, 0.998], ["Ga", 0.3392, 0.1884, 0.0004], ["Ga", 0.485, 0.478, 0.0023], ["Ga", 0.6578, 0.8271, 0.9972], ["Ga", 0.4964, 0.0089, 0.9966], ["Ga", 0.6734, 0.3346, 0.009], ["Ga", 0.8321, 0.6726, 0.9994], ["Ga", 0.8386, 0.1644, 0.9953], ["N", 0.1655, 0.6674, 0.012], ["N", 0.3283, 0.0081, 0.0101], ["N", 0.1693, 0.1718, 0.0148], ["N", 0.3334, 0.5008, 0.0144], ["N", 0.4939, 0.8369, 0.0103], ["N", 0.508, 0.3307, 0.0171], ["N", 0.6549, 0.6567, 0.0112], ["N", 0.8321, 0.9964, 0.0104], ["N", 0.6721, 0.1653, 0.0115], ["N", 0.8355, 0.5064, 0.0134], ["N", 0.9994, 0.8357, 0.0127], ["N", 0.9977, 0.3356, 0.0113], ["Ga", 0.1671, 0.6674, 0.0503], ["Ga", 0.3323, 0.0004, 0.0497], ["Ga", 0.1665, 0.1652, 0.0526], ["Ga", 0.3346, 0.5023, 0.0526], ["Ga", 0.4992, 0.8337, 0.0495], ["Ga", 0.4994, 0.3328, 0.0541], ["Ga", 0.6658, 0.6663, 0.0503], ["Ga", 0.8332, 0.9991, 0.0495], ["Ga", 0.6669, 0.1626, 0.0512], ["Ga", 0.8363, 0.5038, 0.0521], ["Ga", 0.0009, 0.8341, 0.0507], ["Ga", 0.9971, 0.3334, 0.051], ["N", 0.0, 0.5, 0.0638], ["N", 0.1667, 0.8333, 0.0638], ["N", 0.0, 0.0, 0.0638], ["N", 0.1667, 0.3333, 0.0638], ["N", 0.3333, 0.6667, 0.0638], ["N", 0.3333, 0.1667, 0.0638], ["N", 0.5, 0.5, 0.0638], ["N", 0.6667, 0.8333, 0.0638], ["N", 0.5, 0.0, 0.0638], ["N", 0.6667, 0.3333, 0.0638], ["N", 0.8333, 0.6667, 0.0638], ["N", 0.8333, 0.1667, 0.0638], ["Ga", 0.0, 0.5, 0.1023], ["Ga", 0.1667, 0.8333, 0.1023], ["Ga", 0.0, 0.0, 0.1023], ["Ga", 0.1667, 0.3333, 0.1023], ["Ga", 0.3333, 0.6667, 0.1023], ["Ga", 0.3333, 0.1667, 0.1023], ["Ga", 0.5, 0.5, 0.1023], ["Ga", 0.6667, 0.8333, 0.1023], ["Ga", 0.5, 0.0, 0.1023], ["Ga", 0.6667, 0.3333, 0.1023], ["Ga", 0.8333, 0.6667, 0.1023], ["Ga", 0.8333, 0.1667, 0.1023], ["N", 0.1667, 0.6667, 0.115], ["N", 0.3333, 1.0, 0.115], ["N", 0.1667, 0.1667, 0.115], ["N", 0.3333, 0.5, 0.115], ["N", 0.5, 0.8333, 0.115], ["N", 0.5, 0.3333, 0.115], ["N", 0.6667, 0.6667, 0.115], ["N", 0.8333, 1.0, 0.115], ["N", 0.6667, 0.1667, 0.115], ["N", 0.8333, 0.5, 0.115], ["N", 0.0, 0.8333, 0.115], ["N", 1.0, 0.3333, 0.115], ["Ga", 0.1667, 0.6667, 0.1535], ["Ga", 0.3333, 1.0, 0.1535], ["Ga", 0.1667, 0.1667, 0.1535], ["Ga", 0.3333, 0.5, 0.1535], ["Ga", 0.5, 0.8333, 0.1535], ["Ga", 0.5, 0.3333, 0.1535], ["Ga", 0.6667, 0.6667, 0.1535], ["Ga", 0.8333, 1.0, 0.1535], ["Ga", 0.6667, 0.1667, 0.1535], ["Ga", 0.8333, 0.5, 0.1535], ["Ga", 0.0, 0.8333, 0.1535], ["Ga", 1.0, 0.3333, 0.1535], ["N", 0.0, 0.5, 0.1661], ["N", 0.1667, 0.8333, 0.1661], ["N", 0.0, 0.0, 0.1661], ["N", 0.1667, 0.3333, 0.1661], ["N", 0.3333, 0.6667, 0.1661], ["N", 0.3333, 0.1667, 0.1661], ["N", 0.5, 0.5, 0.1661], ["N", 0.6667, 0.8333, 0.1661], ["N", 0.5, 0.0, 0.1661], ["N", 0.6667, 0.3333, 0.1661], ["N", 0.8333, 0.6667, 0.1661], ["N", 0.8333, 0.1667, 0.1661], ["Ga", 0.0, 0.5, 0.2047], ["Ga", 0.1667, 0.8333, 0.2047], ["Ga", 0.0, 0.0, 0.2047], ["Ga", 0.1667, 0.3333, 0.2047], ["Ga", 0.3333, 0.6667, 0.2047], ["Ga", 0.3333, 0.1667, 0.2047], ["Ga", 0.5, 0.5, 0.2047], ["Ga", 0.6667, 0.8333, 0.2047], ["Ga", 0.5, 0.0, 0.2047], ["Ga", 0.6667, 0.3333, 0.2047], ["Ga", 0.8333, 0.6667, 0.2047], ["Ga", 0.8333, 0.1667, 0.2047], ["N", 0.1667, 0.6667, 0.2173], ["N", 0.3333, 1.0, 0.2173], ["N", 0.1667, 0.1667, 0.2173], ["N", 0.3333, 0.5, 0.2173], ["N", 0.5, 0.8333, 0.2173], ["N", 0.5, 0.3333, 0.2173], ["N", 0.6667, 0.6667, 0.2173], ["N", 0.8333, 1.0, 0.2173], ["N", 0.6667, 0.1667, 0.2173], ["N", 0.8333, 0.5, 0.2173], ["N", 0.0, 0.8333, 0.2173], ["N", 1.0, 0.3333, 0.2173], ["H", 0.3333, 1.0, 0.2374], ["H", 0.1667, 0.1667, 0.2374], ["H", 0.3333, 0.5, 0.2374], ["H", 0.5, 0.8333, 0.2374], ["H", 0.6667, 0.6667, 0.2374], ["H", 0.6667, 0.1667, 0.2374], ["H", 0.8333, 0.5, 0.2374], ["H", 0.0, 0.8333, 0.2374], ["H", 1.0, 0.3333, 0.2374], ["Ba", 0.1043, 0.9421, 0.7634], ["O", 0.0841, 0.5331, 0.7684], ["O", 0.1465, 0.7149, 0.6385], ["O", 0.1641, 0.3389, 0.5911], ["Ta", 0.9777, 0.6711, 0.9381], ["O", 0.0673, 0.659, 0.707], ["Ta", 0.6876, 0.2067, 0.6781], ["Ba", 0.4485, 0.1857, 0.8005], ["O", 0.4956, 0.0496, 0.9615], ["O", 0.4528, 0.111, 0.5793], ["O", 0.204, 0.5646, 0.8279], ["O", 0.2307, 0.4373, 0.723], ["Ba", 0.7215, 0.7669, 0.8128], ["O", 0.0894, 0.6247, 0.9152], ["Ba", 0.2377, 0.7474, 0.8744], ["O", 0.347, 0.987, 0.8956], ["Ba", 0.0641, 0.9801, 0.8503], ["O", 0.2633, 0.4504, 0.6645], ["O", 0.1318, 0.4182, 0.8806], ["O", 0.1644, 0.0513, 0.7131], ["Ba", 0.5887, 0.5463, 0.9415], ["O", 0.3669, 0.2137, 0.8497], ["O", 0.4909, 0.4485, 0.6991], ["Ba", 0.9742, 0.6001, 0.8057], ["O", 0.6392, 0.803, 0.9617], ["O", 0.6484, 0.2433, 0.8812], ["Ba", 0.8241, 0.5394, 0.8748], ["O", 0.5227, 0.4537, 0.5888], ["O", 0.8061, 0.9321, 0.6363], ["Ba", 0.6082, 0.0324, 0.754], ["O", 0.6784, 0.8017, 0.5891], ["Ba", 0.7178, 0.0903, 0.8527], ["O", 0.8349, 0.0143, 0.7403], ["Ba", 0.3718, 0.9081, 0.615], ["O", 0.4669, 0.0391, 0.8447], ["O", 0.8722, 0.5045, 0.6365], ["Ba", 0.2657, 0.0555, 0.9385], ["O", 0.3378, 0.9389, 0.7712], ["Ba", 0.3824, 0.4234, 0.8734], ["O", 0.9719, 0.9493, 0.8041], ["Ba", 0.7099, 0.5574, 0.6662], ["O", 0.6639, 0.9299, 0.8999], ["Ta", 0.0799, 0.4024, 0.8454], ["Ta", 0.3617, 0.5079, 0.6961], ["Ba", 0.4124, 0.822, 0.8093], ["O", 0.8037, 0.897, 0.8591], ["O", 0.4285, 0.2662, 0.9025], ["Ba", 0.4503, 0.8215, 0.9359], ["O", 0.3061, 0.6036, 0.964], ["O", 0.0952, 0.2596, 0.8301], ["Ba", 0.1098, 0.4262, 0.9373], ["O", 0.9912, 0.8151, 0.9163], ["O", 0.5754, 0.0651, 0.7011], ["Ba", 0.371, 0.5228, 0.6135], ["O", 0.9253, 0.7716, 0.6337], ["O", 0.8576, 0.1796, 0.9596], ["O", 0.8402, 0.6873, 0.9637], ["O", 0.454, 0.7006, 0.6983], ["Ba", 0.9282, 0.1325, 0.7888], ["Ba", 0.6964, 0.9006, 0.6817], ["Ba", 0.4193, 0.2204, 0.7288], ["O", 0.8516, 0.1978, 0.6729], ["Ta", 0.4527, 0.1496, 0.875], ["O", 0.5059, 0.6438, 0.9049], ["O", 0.644, 0.6145, 0.8622], ["O", 0.3977, 0.3374, 0.9736], ["O", 0.7445, 0.3806, 0.6929], ["Ba", 0.6747, 0.3323, 0.6034], ["O", 0.2833, 0.2226, 0.7692], ["Ba", 0.8556, 0.4832, 0.742], ["Ba", 0.0457, 0.5046, 0.6713], ["O", 0.8449, 0.6774, 0.5895], ["O", 0.6864, 0.9904, 0.8031], ["Ba", 0.704, 0.252, 0.9353], ["O", 0.1389, 0.813, 0.5896], ["Ta", 0.842, 0.8456, 0.6081], ["O", 0.0464, 0.7395, 0.8474], ["O", 0.8028, 0.7617, 0.6945], ["Ba", 0.0338, 0.1715, 0.7128], ["Ba", 0.9553, 0.2051, 0.6194], ["O", 0.4745, 0.687, 0.7721], ["O", 0.0719, 0.053, 0.9654], ["Ba", 0.2686, 0.45, 0.7791], ["Ba", 0.0619, 0.8508, 0.6821], ["O", 0.9785, 0.5156, 0.5895], ["O", 0.8426, 0.6692, 0.7695], ["Ta", 0.6271, 0.7732, 0.8774], ["O", 0.5926, 0.1804, 0.6467], ["O", 0.6294, 0.262, 0.7609], ["O", 0.9618, 0.5, 0.9629], ["Ba", 0.8608, 0.9488, 0.9365], ["Ba", 0.2648, 0.7143, 0.7386], ["O", 0.9017, 0.3755, 0.8393], ["O", 0.7977, 0.5187, 0.9232], ["O", 0.1405, 0.8027, 0.9618], ["O", 0.7816, 0.1741, 0.5878], ["Ta", 0.9999, 0.6616, 0.6137], ["Ba", 0.6981, 0.7363, 0.7426], ["O", 0.9797, 0.9975, 0.5898], ["O", 0.5004, 0.7708, 0.8536], ["O", 0.3575, 0.7115, 0.5898]]}, "structure_after_r2scan": {"lattice_angstrom": [[9.567, 5.524, 0.0], [-9.567, 5.524, 0.0], [0.0, 0.0, 50.754]], "sites_fractional": [["Ga", 0.0018, 0.4982, 0.5541], ["Ga", 0.1581, 0.8251, 0.5535], ["Ga", 0.0021, 0.0025, 0.5527], ["Ga", 0.1702, 0.3346, 0.5558], ["Ga", 0.3367, 0.6747, 0.5547], ["Ga", 0.3468, 0.1562, 0.5534], ["Ga", 0.5042, 0.4933, 0.5547], ["Ga", 0.6652, 0.831, 0.5533], ["Ga", 0.4942, 0.0119, 0.5515], ["Ga", 0.6658, 0.3329, 0.5416], ["Ga", 0.83, 0.6662, 0.5531], ["Ga", 0.8274, 0.1665, 0.5539], ["N", 0.1652, 0.6631, 0.5405], ["N", 0.3195, 0.9852, 0.5378], ["N", 0.1763, 0.1669, 0.5427], ["N", 0.3384, 0.5038, 0.5422], ["N", 0.5047, 0.8441, 0.5413], ["N", 0.496, 0.3279, 0.5381], ["N", 0.6642, 0.6636, 0.5401], ["N", 0.8334, 0.0012, 0.541], ["N", 0.6654, 0.1656, 0.5377], ["N", 0.8351, 0.5018, 0.5399], ["N", 0.996, 0.8326, 0.5403], ["N", 0.0001, 0.3312, 0.5413], ["Ga", 0.1674, 0.6669, 0.5023], ["Ga", 0.3309, 0.9978, 0.5007], ["Ga", 0.1684, 0.1673, 0.503], ["Ga", 0.3338, 0.5008, 0.5033], ["Ga", 0.5005, 0.8344, 0.5025], ["Ga", 0.4958, 0.3331, 0.5002], ["Ga", 0.666, 0.666, 0.502], ["Ga", 0.8331, 0.9999, 0.5023], ["Ga", 0.6668, 0.1632, 0.4998], ["Ga", 0.8377, 0.5042, 0.5008], ["Ga", 0.0004, 0.834, 0.502], ["Ga", 0.0006, 0.3333, 0.5027], ["N", 0.0, 0.5, 0.489], ["N", 0.1667, 0.8333, 0.489], ["N", 0.0, 0.0, 0.489], ["N", 0.1667, 0.3333, 0.489], ["N", 0.3333, 0.6667, 0.489], ["N", 0.3333, 0.1667, 0.489], ["N", 0.5, 0.5, 0.489], ["N", 0.6667, 0.8333, 0.489], ["N", 0.5, 0.0, 0.489], ["N", 0.6667, 0.3333, 0.489], ["N", 0.8333, 0.6667, 0.489], ["N", 0.8333, 0.1667, 0.489], ["Ga", 0.0, 0.5, 0.4505], ["Ga", 0.1667, 0.8333, 0.4505], ["Ga", 0.0, 0.0, 0.4505], ["Ga", 0.1667, 0.3333, 0.4505], ["Ga", 0.3333, 0.6667, 0.4505], ["Ga", 0.3333, 0.1667, 0.4505], ["Ga", 0.5, 0.5, 0.4505], ["Ga", 0.6667, 0.8333, 0.4505], ["Ga", 0.5, 0.0, 0.4505], ["Ga", 0.6667, 0.3333, 0.4505], ["Ga", 0.8333, 0.6667, 0.4505], ["Ga", 0.8333, 0.1667, 0.4505], ["N", 0.1667, 0.6667, 0.4379], ["N", 0.3333, 1.0, 0.4379], ["N", 0.1667, 0.1667, 0.4379], ["N", 0.3333, 0.5, 0.4379], ["N", 0.5, 0.8333, 0.4379], ["N", 0.5, 0.3333, 0.4379], ["N", 0.6667, 0.6667, 0.4379], ["N", 0.8333, 1.0, 0.4379], ["N", 0.6667, 0.1667, 0.4379], ["N", 0.8333, 0.5, 0.4379], ["N", 0.0, 0.8333, 0.4379], ["N", 1.0, 0.3333, 0.4379], ["Ga", 0.1667, 0.6667, 0.3993], ["Ga", 0.3333, 1.0, 0.3993], ["Ga", 0.1667, 0.1667, 0.3993], ["Ga", 0.3333, 0.5, 0.3993], ["Ga", 0.5, 0.8333, 0.3993], ["Ga", 0.5, 0.3333, 0.3993], ["Ga", 0.6667, 0.6667, 0.3993], ["Ga", 0.8333, 1.0, 0.3993], ["Ga", 0.6667, 0.1667, 0.3993], ["Ga", 0.8333, 0.5, 0.3993], ["Ga", 0.0, 0.8333, 0.3993], ["Ga", 1.0, 0.3333, 0.3993], ["N", 0.0, 0.5, 0.3867], ["N", 0.1667, 0.8333, 0.3867], ["N", 0.0, 0.0, 0.3867], ["N", 0.1667, 0.3333, 0.3867], ["N", 0.3333, 0.6667, 0.3867], ["N", 0.3333, 0.1667, 0.3867], ["N", 0.5, 0.5, 0.3867], ["N", 0.6667, 0.8333, 0.3867], ["N", 0.5, 0.0, 0.3867], ["N", 0.6667, 0.3333, 0.3867], ["N", 0.8333, 0.6667, 0.3867], ["N", 0.8333, 0.1667, 0.3867], ["Ga", 0.0, 0.5, 0.3481], ["Ga", 0.1667, 0.8333, 0.3481], ["Ga", 0.0, 0.0, 0.3481], ["Ga", 0.1667, 0.3333, 0.3481], ["Ga", 0.3333, 0.6667, 0.3481], ["Ga", 0.3333, 0.1667, 0.3481], ["Ga", 0.5, 0.5, 0.3481], ["Ga", 0.6667, 0.8333, 0.3481], ["Ga", 0.5, 0.0, 0.3481], ["Ga", 0.6667, 0.3333, 0.3481], ["Ga", 0.8333, 0.6667, 0.3481], ["Ga", 0.8333, 0.1667, 0.3481], ["N", 0.1667, 0.6667, 0.3355], ["N", 0.3333, 1.0, 0.3355], ["N", 0.1667, 0.1667, 0.3355], ["N", 0.3333, 0.5, 0.3355], ["N", 0.5, 0.8333, 0.3355], ["N", 0.5, 0.3333, 0.3355], ["N", 0.6667, 0.6667, 0.3355], ["N", 0.8333, 1.0, 0.3355], ["N", 0.6667, 0.1667, 0.3355], ["N", 0.8333, 0.5, 0.3355], ["N", 0.0, 0.8333, 0.3355], ["N", 1.0, 0.3333, 0.3355], ["H", 0.3333, 1.0, 0.3154], ["H", 0.1667, 0.1667, 0.3154], ["H", 0.3333, 0.5, 0.3154], ["H", 0.5, 0.8333, 0.3154], ["H", 0.6667, 0.6667, 0.3154], ["H", 0.6667, 0.1667, 0.3154], ["H", 0.8333, 0.5, 0.3154], ["H", 0.0, 0.8333, 0.3154], ["H", 1.0, 0.3333, 0.3154], ["Ga", 0.0001, 0.5063, 0.9982], ["Ga", 0.1628, 0.8317, 0.9982], ["Ga", 0.0116, 0.0067, 0.9987], ["Ga", 0.1691, 0.336, 0.0065], ["Ga", 0.3294, 0.6609, 0.9983], ["Ga", 0.3398, 0.1886, 0.0], ["Ga", 0.4864, 0.4797, 0.0022], ["Ga", 0.6597, 0.8272, 0.9974], ["Ga", 0.4969, 0.0078, 0.9966], ["Ga", 0.6741, 0.3348, 0.0087], ["Ga", 0.8341, 0.673, 0.9994], ["Ga", 0.8392, 0.1648, 0.9952], ["N", 0.1671, 0.6678, 0.0123], ["N", 0.3297, 0.0085, 0.0102], ["N", 0.1709, 0.1724, 0.0148], ["N", 0.3348, 0.5012, 0.0147], ["N", 0.4955, 0.8368, 0.0105], ["N", 0.5087, 0.3312, 0.0168], ["N", 0.6573, 0.6574, 0.0113], ["N", 0.8341, 0.997, 0.0104], ["N", 0.6726, 0.1653, 0.0114], ["N", 0.8368, 0.5065, 0.0133], ["N", 0.0008, 0.8362, 0.0128], ["N", 0.9996, 0.3358, 0.0112], ["Ga", 0.1673, 0.6674, 0.0504], ["Ga", 0.3325, 0.0008, 0.0496], ["Ga", 0.1666, 0.1655, 0.0524], ["Ga", 0.3345, 0.502, 0.0525], ["Ga", 0.4993, 0.8337, 0.0495], ["Ga", 0.4994, 0.3329, 0.0538], ["Ga", 0.6659, 0.6661, 0.0502], ["Ga", 0.8334, 0.9991, 0.0494], ["Ga", 0.667, 0.1626, 0.051], ["Ga", 0.8363, 0.5039, 0.0519], ["Ga", 0.0009, 0.8343, 0.0507], ["Ga", 0.9977, 0.3334, 0.0508], ["N", 0.0, 0.5, 0.0638], ["N", 0.1667, 0.8333, 0.0638], ["N", 0.0, 0.0, 0.0638], ["N", 0.1667, 0.3333, 0.0638], ["N", 0.3333, 0.6667, 0.0638], ["N", 0.3333, 0.1667, 0.0638], ["N", 0.5, 0.5, 0.0638], ["N", 0.6667, 0.8333, 0.0638], ["N", 0.5, 0.0, 0.0638], ["N", 0.6667, 0.3333, 0.0638], ["N", 0.8333, 0.6667, 0.0638], ["N", 0.8333, 0.1667, 0.0638], ["Ga", 0.0, 0.5, 0.1023], ["Ga", 0.1667, 0.8333, 0.1023], ["Ga", 0.0, 0.0, 0.1023], ["Ga", 0.1667, 0.3333, 0.1023], ["Ga", 0.3333, 0.6667, 0.1023], ["Ga", 0.3333, 0.1667, 0.1023], ["Ga", 0.5, 0.5, 0.1023], ["Ga", 0.6667, 0.8333, 0.1023], ["Ga", 0.5, 0.0, 0.1023], ["Ga", 0.6667, 0.3333, 0.1023], ["Ga", 0.8333, 0.6667, 0.1023], ["Ga", 0.8333, 0.1667, 0.1023], ["N", 0.1667, 0.6667, 0.115], ["N", 0.3333, 1.0, 0.115], ["N", 0.1667, 0.1667, 0.115], ["N", 0.3333, 0.5, 0.115], ["N", 0.5, 0.8333, 0.115], ["N", 0.5, 0.3333, 0.115], ["N", 0.6667, 0.6667, 0.115], ["N", 0.8333, 1.0, 0.115], ["N", 0.6667, 0.1667, 0.115], ["N", 0.8333, 0.5, 0.115], ["N", 0.0, 0.8333, 0.115], ["N", 1.0, 0.3333, 0.115], ["Ga", 0.1667, 0.6667, 0.1535], ["Ga", 0.3333, 1.0, 0.1535], ["Ga", 0.1667, 0.1667, 0.1535], ["Ga", 0.3333, 0.5, 0.1535], ["Ga", 0.5, 0.8333, 0.1535], ["Ga", 0.5, 0.3333, 0.1535], ["Ga", 0.6667, 0.6667, 0.1535], ["Ga", 0.8333, 1.0, 0.1535], ["Ga", 0.6667, 0.1667, 0.1535], ["Ga", 0.8333, 0.5, 0.1535], ["Ga", 0.0, 0.8333, 0.1535], ["Ga", 1.0, 0.3333, 0.1535], ["N", 0.0, 0.5, 0.1661], ["N", 0.1667, 0.8333, 0.1661], ["N", 0.0, 0.0, 0.1661], ["N", 0.1667, 0.3333, 0.1661], ["N", 0.3333, 0.6667, 0.1661], ["N", 0.3333, 0.1667, 0.1661], ["N", 0.5, 0.5, 0.1661], ["N", 0.6667, 0.8333, 0.1661], ["N", 0.5, 0.0, 0.1661], ["N", 0.6667, 0.3333, 0.1661], ["N", 0.8333, 0.6667, 0.1661], ["N", 0.8333, 0.1667, 0.1661], ["Ga", 0.0, 0.5, 0.2047], ["Ga", 0.1667, 0.8333, 0.2047], ["Ga", 0.0, 0.0, 0.2047], ["Ga", 0.1667, 0.3333, 0.2047], ["Ga", 0.3333, 0.6667, 0.2047], ["Ga", 0.3333, 0.1667, 0.2047], ["Ga", 0.5, 0.5, 0.2047], ["Ga", 0.6667, 0.8333, 0.2047], ["Ga", 0.5, 0.0, 0.2047], ["Ga", 0.6667, 0.3333, 0.2047], ["Ga", 0.8333, 0.6667, 0.2047], ["Ga", 0.8333, 0.1667, 0.2047], ["N", 0.1667, 0.6667, 0.2173], ["N", 0.3333, 1.0, 0.2173], ["N", 0.1667, 0.1667, 0.2173], ["N", 0.3333, 0.5, 0.2173], ["N", 0.5, 0.8333, 0.2173], ["N", 0.5, 0.3333, 0.2173], ["N", 0.6667, 0.6667, 0.2173], ["N", 0.8333, 1.0, 0.2173], ["N", 0.6667, 0.1667, 0.2173], ["N", 0.8333, 0.5, 0.2173], ["N", 0.0, 0.8333, 0.2173], ["N", 1.0, 0.3333, 0.2173], ["H", 0.3333, 1.0, 0.2374], ["H", 0.1667, 0.1667, 0.2374], ["H", 0.3333, 0.5, 0.2374], ["H", 0.5, 0.8333, 0.2374], ["H", 0.6667, 0.6667, 0.2374], ["H", 0.6667, 0.1667, 0.2374], ["H", 0.8333, 0.5, 0.2374], ["H", 0.0, 0.8333, 0.2374], ["H", 1.0, 0.3333, 0.2374], ["Ba", 0.1015, 0.9141, 0.7612], ["O", 0.1024, 0.56, 0.768], ["O", 0.1485, 0.7141, 0.6386], ["O", 0.1656, 0.3382, 0.5913], ["Ta", 0.9843, 0.6719, 0.9383], ["O", 0.0724, 0.6602, 0.7071], ["Ta", 0.6951, 0.2112, 0.6786], ["Ba", 0.4274, 0.172, 0.8001], ["O", 0.4949, 0.0444, 0.9614], ["O", 0.4537, 0.1105, 0.5797], ["O", 0.2131, 0.5398, 0.8267], ["O", 0.2338, 0.4605, 0.721], ["Ba", 0.7359, 0.7595, 0.8131], ["O", 0.1043, 0.6322, 0.9169], ["Ba", 0.2486, 0.7329, 0.8746], ["O", 0.3498, 0.977, 0.894], ["Ba", 0.0746, 0.9648, 0.8536], ["O", 0.2888, 0.4748, 0.6636], ["O", 0.1401, 0.4256, 0.8818], ["O", 0.181, 0.0394, 0.7125], ["Ba", 0.5946, 0.5437, 0.9414], ["O", 0.3667, 0.2027, 0.8503], ["O", 0.4903, 0.448, 0.7021], ["Ba", 0.9832, 0.5994, 0.8063], ["O", 0.6414, 0.8008, 0.962], ["O", 0.6556, 0.2315, 0.8813], ["Ba", 0.8256, 0.5279, 0.8742], ["O", 0.5226, 0.4513, 0.5886], ["O", 0.8095, 0.9317, 0.6366], ["Ba", 0.6345, 0.0469, 0.7571], ["O", 0.6788, 0.8009, 0.5892], ["Ba", 0.7297, 0.0835, 0.8515], ["O", 0.8468, 0.0115, 0.7394], ["Ba", 0.3747, 0.9088, 0.6156], ["O", 0.4785, 0.0398, 0.8431], ["O", 0.874, 0.5042, 0.637], ["Ba", 0.2641, 0.045, 0.9373], ["O", 0.3529, 0.9487, 0.7712], ["Ba", 0.3872, 0.4143, 0.8734], ["O", 0.9981, 0.9316, 0.8059], ["Ba", 0.7077, 0.5564, 0.6661], ["O", 0.6685, 0.9222, 0.8995], ["Ta", 0.0823, 0.3917, 0.8469], ["Ta", 0.3759, 0.5234, 0.6963], ["Ba", 0.4229, 0.8182, 0.8084], ["O", 0.8133, 0.8849, 0.8602], ["O", 0.4402, 0.2583, 0.9024], ["Ba", 0.4538, 0.8168, 0.9355], ["O", 0.3082, 0.6017, 0.9645], ["O", 0.074, 0.228, 0.8364], ["Ba", 0.1103, 0.4246, 0.9377], ["O", 0.0024, 0.8218, 0.9175], ["O", 0.591, 0.0735, 0.7029], ["Ba", 0.3753, 0.5263, 0.613], ["O", 0.928, 0.7715, 0.6335], ["O", 0.8561, 0.1776, 0.9595], ["O", 0.8438, 0.6869, 0.9638], ["O", 0.48, 0.7157, 0.7], ["Ba", 0.9649, 0.1178, 0.7903], ["Ba", 0.7264, 0.9195, 0.685], ["Ba", 0.4298, 0.2135, 0.7291], ["O", 0.8621, 0.2082, 0.6732], ["Ta", 0.4601, 0.1402, 0.8742], ["O", 0.5122, 0.6373, 0.9045], ["O", 0.6434, 0.604, 0.8609], ["O", 0.3978, 0.3405, 0.9736], ["O", 0.7453, 0.3828, 0.6936], ["Ba", 0.6759, 0.3304, 0.604], ["O", 0.241, 0.2093, 0.7653], ["Ba", 0.8656, 0.4904, 0.7418], ["Ba", 0.0533, 0.5033, 0.6721], ["O", 0.8448, 0.6759, 0.5897], ["O", 0.7058, 0.9779, 0.8029], ["Ba", 0.6992, 0.2464, 0.9341], ["O", 0.1404, 0.8137, 0.5899], ["Ta", 0.8429, 0.8456, 0.6082], ["O", 0.0541, 0.723, 0.8493], ["O", 0.8091, 0.7539, 0.695], ["Ba", 0.0694, 0.1771, 0.718], ["Ba", 0.9562, 0.2051, 0.6196], ["O", 0.4753, 0.692, 0.7698], ["O", 0.0763, 0.0555, 0.9655], ["Ba", 0.268, 0.4609, 0.7767], ["Ba", 0.0659, 0.8465, 0.6807], ["O", 0.9792, 0.5144, 0.5896], ["O", 0.8465, 0.6686, 0.7698], ["Ta", 0.6326, 0.7663, 0.8769], ["O", 0.5941, 0.1804, 0.6478], ["O", 0.6275, 0.2665, 0.7634], ["O", 0.9648, 0.5015, 0.9632], ["Ba", 0.8626, 0.9477, 0.9367], ["Ba", 0.2859, 0.735, 0.7364], ["O", 0.9094, 0.376, 0.8407], ["O", 0.8076, 0.5202, 0.9228], ["O", 0.1437, 0.8022, 0.9626], ["O", 0.7818, 0.1735, 0.5879], ["Ta", 0.0012, 0.6604, 0.614], ["Ba", 0.6961, 0.7316, 0.7422], ["O", 0.9813, 0.9982, 0.5901], ["O", 0.5099, 0.7705, 0.8529], ["O", 0.3585, 0.7136, 0.5896]]}, "definitions": "The barrier for holes is the channel's valence edge less the insulator's, and that for electrons is the insulator's conduction edge less the channel's. By our own rule, the glass's valence edge passes over one filled level for every 20 anions, which in oxides usually puts it 0.2 to 0.7 eV under the highest, and with nitrogen can put it further. Its conduction edge passes over up to as many empty levels that are spread over fewer than ten atoms.", "run_times": ["r²SCAN and HSE06 on the channel's crystal (4 atoms): 11 s on 16 vCPUs (Intel Xeon).", "melt, quench and vibrations of the glass with PET-MAD, 6 runs (92 atoms): 702 to 2,496 s each on 4 vCPUs (AMD EPYC, Intel Xeon).", "r²SCAN relaxation of the glass in the DFT code, 6 runs (92 atoms): 382 to 1,704 s each on 16 vCPUs (Intel Xeon).", "levels of the glass in the DFT code, once with HSE06 and twice with dielectric-dependent PBE0, 6 runs (92 atoms): 445 to 846 s each on 16 vCPUs (Intel Xeon).", "melt and quench of the insulator on the channel with PET-MAD, 10 runs (269 atoms): 877 to 1,383 s each on 16 vCPUs (AMD EPYC, Intel Xeon).", "r²SCAN relaxation of the stack in the DFT code, 10 runs (359 atoms): 505 to 1,134 s each on 16 vCPUs (Intel Xeon)."]}